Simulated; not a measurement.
{"material": "amorphous Hf₅₄Ta₄₆ oxide", "nominal_atomic_percent": {"Hf": 16.72, "O": 69.04, "Ta": 14.24}, "how_its_cells_were_made": "The learned potential PET-MAD-S 1.6 cooled 6 melts of about 98 atoms (starting temperature 4500 K) at 98 to 99 K/ps, with its pressure corrected to DFT's, to 45% of their starting temperature, and then to 300 K in a few ps. VASP, in r²SCAN+rVV10 without spin, then relaxed each glass's atoms and volume at 0 K. Springs kept the hot anions from pairing. So fast a quench leaves more disorder than a real glass has, and the composition may really crystallise or unmix.", "cell": "Number 5 of 6. One cell's values scatter about the glass's.", "atoms_in_the_cell": {"Hf": 17, "O": 69, "Ta": 14}, "structure": {"method": "A learned potential's quench, last relaxed in r²SCAN+rVV10 by our DFT code.", "cubic_cell_side_angstrom": 10.728, "positions_angstrom": {"Hf": [[2.48, 2.1, 7.25], [5.1, 1.57, 9.46], [6.46, 6.21, 4.99], [6.17, 9.05, 7.77], [1.41, 0.19, 2.1], [7.61, 3.16, 4.25], [5.19, 1.75, 1.94], [8.04, 3.17, 7.53], [7.35, 8.24, 2.9], [10.13, 5.81, 9.47], [7.41, 3.59, 0.09], [8.68, 1.17, 1.69], [2.46, 3.11, 3.56], [9.29, 6.15, 5.9], [2.68, 8.01, 0.82], [5.31, 1.02, 5.58], [6.86, 6.11, 8.48]], "O": [[3.89, 10.35, 4.75], [7.38, 3.08, 2.12], [8.31, 4.66, 9.2], [2.77, 8.09, 4.65], [0.14, 5.93, 4.5], [9.12, 1.86, 3.61], [6.55, 7.88, 9.37], [5.45, 4.58, 7.78], [3.8, 2.54, 5.38], [5.87, 4.23, 4.82], [7.69, 5.09, 6.66], [4.16, 8.9, 7.33], [3.51, 2.9, 9.31], [8.94, 6.8, 8.01], [8.0, 9.88, 3.81], [8.33, 5.07, 4.26], [9.66, 0.19, 5.76], [2.1, 6.65, 6.58], [6.49, 7.26, 6.89], [0.92, 9.18, 0.88], [0.73, 7.18, 8.61], [6.88, 2.48, 9.08], [1.39, 9.08, 7.08], [3.48, 5.49, 0.35], [5.74, 8.07, 4.39], [6.28, 5.36, 0.2], [1.13, 3.15, 5.52], [2.71, 4.19, 7.29], [9.43, 7.61, 2.33], [6.6, 10.17, 6.04], [4.31, 1.16, 7.51], [1.03, 4.26, 2.64], [9.16, 10.63, 10.72], [8.31, 9.32, 7.62], [9.7, 7.84, 10.09], [10.6, 5.07, 7.08], [5.99, 1.62, 3.81], [6.09, 10.46, 9.25], [7.65, 8.78, 0.96], [4.67, 8.26, 0.27], [9.46, 2.1, 8.32], [1.25, 1.7, 8.66], [1.53, 0.81, 6.0], [3.21, 1.54, 2.46], [5.48, 2.87, 0.31], [9.98, 8.21, 6.13], [0.83, 1.24, 0.53], [5.64, 9.38, 2.33], [6.8, 2.26, 6.2], [8.1, 7.55, 4.82], [6.85, 0.6, 1.25], [9.22, 2.98, 5.74], [4.59, 0.41, 0.37], [3.62, 6.31, 8.65], [2.55, 8.68, 9.69], [9.14, 2.43, 0.2], [4.4, 3.93, 2.49], [1.23, 6.71, 1.53], [10.61, 10.2, 8.8], [4.6, 6.18, 5.76], [3.0, 9.49, 2.16], [2.89, 4.79, 4.68], [1.14, 4.72, 9.64], [6.38, 6.26, 2.8], [3.93, 7.03, 2.4], [0.91, 1.73, 3.45], [0.98, 9.91, 4.0], [9.71, 5.29, 0.77], [10.03, 10.47, 2.25]], "Ta": [[10.43, 1.19, 9.68], [4.98, 5.5, 1.65], [9.76, 8.98, 0.93], [2.07, 9.74, 5.4], [4.46, 4.42, 6.13], [10.66, 5.77, 2.33], [5.96, 9.56, 0.29], [1.37, 5.19, 5.84], [2.73, 7.9, 8.03], [10.5, 1.74, 5.03], [10.18, 8.55, 8.08], [2.95, 4.7, 9.41], [4.18, 8.67, 3.54], [8.46, 9.48, 5.6]]}}, "density": {"method": "The volume that VASP's r²SCAN+rVV10 gave after the learned potential's quench.", "known_error": "It was 4% from the measured density (root mean square) in 45 oxide glasses and dense films.", "g_per_cm3": 8.97}, "thermal_conductivity": {"method": "Calculated by the harmonic theory of Allen and Feldman, in r²SCAN+rVV10 without spin, by our plane-wave PAW DFT code. That relaxed the cell's atoms again at its volume, to 0.003 eV/Å, and found its force constants by perturbation theory, at 500 eV and Γ. They were interpolated to 4×4×4 wavevectors, with the long-ranged forces of the Born charges. A mode's diffusivity sums its couplings to the others by the heat flux, and we gave that sum's delta function a Gaussian's standard deviation of 1.1 meV, which is four spacings of the lower half of the modes. The modes have Bose–Einstein statistics, and the structure is frozen at every temperature. Anharmonicity, the long free paths of sound waves, any electrons' heat and a film's interfaces are left out.", "known_error": "It usually reads low, and it failed its check on films. For about 55 bulk oxide glasses at room temperature, it gave a median 0.8 of the measured value, and 0.65 to 1.1 for eight in ten. About a quarter of those were measured as diffusivities, which we multiplied by our own heat capacities. For 19 oxide and nitride films the median was 0.8 too, but that range was 0.5 to 1.6, and it predicted the changes between one laboratory's films no better than assuming none. In–Zn and In–Ga–Zn oxides read 0.45 to 0.75, and no oxide of Hf or Zr could be checked. Other temperatures are nearly unchecked, and the cold values can be much lower still, as Si₃N₄'s was at 100 K.", "at_300_k_w_per_m_k": 0.804, "along_x_y_and_z_at_300_k_w_per_m_k": [0.811, 0.782, 0.82], "by_temperature_w_per_m_k": {"100 K": 0.386, "150 K": 0.536, "200 K": 0.653, "250 K": 0.74, "300 K": 0.804, "400 K": 0.887, "500 K": 0.934, "600 K": 0.962}}, "dielectric_response": {"method": "Perturbation theory in r²SCAN+rVV10 by our DFT code, on a shifted 2×2×2 mesh, with the ions' part from the harmonic modes at Γ. One soft mode can dominate that part in a cell.", "known_error": "These weren't themselves checked against measurements. In 356 oxide cells both constants were a median 2% above those of a method in VASP, whose static constant erred by about 25% against measured oxides. That one was 1.6 to 1.8 times too high for five of nine films with much La or Zr, and only 0.4 to 0.6 of the four highest measured constants, those of Nb₂O₅, SrTa₂O₆, LaLuO₃ and a bismuth borate.", "electronic_dielectric_constant": 4.56, "static_dielectric_constant": 20.0, "mean_born_charges_e": {"Hf": 5.17, "O": -2.5, "Ta": 6.05}}, "run_times": ["r²SCAN+rVV10 relaxation, perturbation theory with a field and Allen–Feldman sums in our DFT code (100 atoms): 762 s on 16 vCPUs (AMD EPYC)."]}